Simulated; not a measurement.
{"material": "amorphous Si₀.₈Al₀.₂O₁.₉ on monolayer MoSe₂", "family": "amorphous insulators on monolayer channels", "design": {"channel": "MoSe2", "host": "Si", "guest": "Al", "share": 0.2, "nitrogen": 0}, "what": "one periodic stack of amorphous Si₀.₈Al₀.₂O₁.₉ and monolayer MoSe₂, with two interfaces", "formula": "Al10Mo12H8O99Se24Si40", "method": "A stack is periodic, with one perfect trigonal prismatic sheet of 12 formula units between the two faces of a film of the insulator. The film was melted and quenched alone by the learned potential PET-MAD, with every mass set to 25 u, and four hydrogens on each face, which extra anions balance (two H₂O in an oxide). Restraints kept it within 21 Å, the anions apart, and each hydrogen on an anion near its face. That potential, with D3's dispersion, laid the sheet on the film and set the stack's height. Then r²SCAN+rVV10 relaxed its atoms for up to about eight steps at Γ, and r²SCAN at one other k-point lined up the sheet and the film's middle by the potentials at their atoms. The insulator's edges are medians over 6 cells of the glass alone, which PET-MAD quenched and r²SCAN relaxed. They are from PBE0 with 1/ε∞ of exact exchange, in one snapshot of PET-MAD's zero-point and 300 K vibrations. The sheet is cut from the 2H crystal, as r²SCAN+rVV10 relaxes that. Its edges are the free sheet's in HSE06, each moved as spin–orbit coupling moves r²SCAN's. The code is our DFT code, but for the crystal, the spin–orbit shifts and the glass's ε∞, which are VASP's.", "check_against_measurements": {"summary": "This method failed its check, against 20 barriers for holes by photoemission on MoS₂ and WS₂ of one or more layers. A change of insulator was 1.31 eV off (root mean square), where 0.5 was allowed and predicting no change gives 1.28. The values were 1.0 eV off, and the worst, one each of TiO₂ and ZnO, 2.5 eV. Three changes of channel on silica were 0.95 eV off, against 0.57. Six conduction edges by internal photoemission were from 0.4 eV too low to 1.4 eV too high. These figures are from before hydrogen was tethered to the anions in the melt. The channel's gap, which the barrier for electrons subtracts, is unchecked, as are the density, the permittivity and the bonds.", "properties": {}}, "caveats": ["The barriers rest on the dipoles of the film's faces, which the potential and the assumed amount of hydrogen set, and the standard errors leave that out. The potential feels no long-range field, and nothing keeps a film unpolarised. So a stack's barriers are for the film's middle, between faces whose own can differ by 2 eV. An insulator that is grown on a sheet may meet it quite differently, and its screening of the sheet's gap isn't included.", "A stack has a gap if r²SCAN gives it over 0.3 eV at its one k-point. The others are averaged in, and the mean is unsound if they are the majority.", "By our own rule, a cell is partly crystallised if its cations' strongest Bragg peak is over half a perfect crystal's. Glassy ones have 0.15 to 0.4 of it, and some lie between.", "The hybrid's gaps of these glasses can miss those of real films by about 2 eV either way. Silica's is 9.9 eV against a measured 8.9 (Afanas'ev and Stesmans, 2000).", "The quick quench leaves defects in some films, such as molecules of water, or silicon with under four anions."], "this_stack": {"electron_barrier_ev": 2.22, "hole_barrier_ev": 4.958, "r2scan_gap_at_one_k_point_ev": 1.992}, "mean_of_all_stacks": {"electron_barrier_ev": 2.297, "hole_barrier_ev": 4.881, "percent_with_a_gap": 100.0}, "partly_crystallised": false, "strongest_bragg_peak_of_the_cations": 0.211, "closest_pair_across_without_hydrogen": {"atoms": "Se–O", "angstrom": 3.01}, "hydrogens_on_no_anion": 0, "oxygens_with_two_or_more_hydrogens": 0, "silicons_with_under_four_anions": 1, "quench_ps": 13.8, "structure_from_learned_potential": {"lattice_angstrom": [[11.46, 0.0, 0.0], [-5.73, 9.924, 0.0], [0.0, 0.0, 27.794]], "sites_fractional": [["Mo", 0.1603, 0.677, 0.0639], ["Se", 0.8274, 0.3446, 0.0031], ["Se", 0.8295, 0.348, 0.1208], ["Mo", 0.3287, 0.0116, 0.0643], ["Se", 0.996, 0.6793, 0.0035], ["Se", 0.9937, 0.6779, 0.1232], ["Mo", 0.1627, 0.1791, 0.0636], ["Se", 0.829, 0.8447, 0.0047], ["Se", 0.8286, 0.8451, 0.1229], ["Mo", 0.3277, 0.5115, 0.0635], ["Se", 0.9953, 0.1778, 0.0037], ["Se", 0.9955, 0.1797, 0.1224], ["Mo", 0.4949, 0.8449, 0.064], ["Se", 0.1625, 0.5127, 0.0035], ["Se", 0.161, 0.511, 0.1228], ["Mo", 0.4952, 0.345, 0.0635], ["Se", 0.1635, 0.0123, 0.0043], ["Se", 0.1615, 0.0122, 0.1236], ["Mo", 0.6614, 0.678, 0.0636], ["Se", 0.3288, 0.3453, 0.0039], ["Se", 0.3288, 0.3458, 0.123], ["Mo", 0.8284, 0.0117, 0.0635], ["Se", 0.4947, 0.6789, 0.0043], ["Se", 0.4946, 0.6777, 0.1233], ["Mo", 0.6615, 0.1779, 0.0632], ["Se", 0.3271, 0.8439, 0.0054], ["Se", 0.3274, 0.8438, 0.1237], ["Mo", 0.8287, 0.5133, 0.0626], ["Se", 0.4946, 0.1772, 0.0041], ["Se", 0.4961, 0.1792, 0.1233], ["Mo", 0.9959, 0.8449, 0.0636], ["Se", 0.6608, 0.5118, 0.0036], ["Se", 0.6622, 0.5119, 0.1228], ["Mo", 0.9962, 0.3462, 0.0625], ["Se", 0.6613, 0.011, 0.0041], ["Se", 0.6621, 0.012, 0.1232], ["O", 0.9687, 0.3273, 0.2975], ["O", 0.7896, 0.8176, 0.6453], ["O", 0.9964, 0.4079, 0.3939], ["Si", 0.8697, 0.1821, 0.2646], ["O", 0.0667, 0.6464, 0.4219], ["O", 0.0893, 0.4695, 0.653], ["O", 0.4044, 0.8729, 0.5394], ["O", 0.7722, 0.8996, 0.474], ["O", 0.9275, 0.8805, 0.3214], ["O", 0.4585, 0.9162, 0.7244], ["Al", 0.1462, 0.5629, 0.7147], ["Si", 0.0486, 0.0215, 0.5241], ["O", 0.1442, 0.2654, 0.3216], ["O", 0.8031, 0.4394, 0.6071], ["Al", 0.4616, 0.8226, 0.6773], ["O", 0.2452, 0.1865, 0.2374], ["O", 0.6327, 0.3009, 0.6748], ["O", 0.8802, 0.6846, 0.2617], ["Si", 0.9383, 0.8465, 0.6547], ["O", 0.1876, 0.1301, 0.5508], ["O", 0.0885, 0.338, 0.4959], ["Si", 0.8271, 0.0755, 0.7879], ["O", 0.8772, 0.4885, 0.6997], ["O", 0.8386, 0.1485, 0.5107], ["O", 0.4852, 0.5281, 0.3742], ["O", 0.2838, 0.4381, 0.629], ["Si", 0.3273, 0.2473, 0.5263], ["O", 0.1502, 0.1671, 0.7486], ["Si", 0.1971, 0.216, 0.367], ["O", 0.5399, 0.381, 0.4358], ["Si", 0.1979, 0.2118, 0.8033], ["O", 0.6175, 0.4898, 0.8103], ["O", 0.6677, 0.0255, 0.7847], ["Si", 0.9448, 0.512, 0.3989], ["O", 0.0454, 0.0934, 0.4737], ["O", 0.4914, 0.7691, 0.788], ["Al", 0.8288, 0.879, 0.8714], ["Si", 0.2672, 0.7308, 0.541], ["O", 0.9923, 0.9232, 0.9001], ["O", 0.4582, 0.9272, 0.9078], ["Si", 0.5699, 0.201, 0.5132], ["O", 0.922, 0.4087, 0.5297], ["O", 0.509, 0.9122, 0.6251], ["O", 0.2305, 0.9164, 0.8815], ["O", 0.2964, 0.8554, 0.4268], ["O", 0.9149, 0.9954, 0.5531], ["O", 0.6966, 0.723, 0.7682], ["Al", 0.912, 0.5616, 0.2778], ["Si", 0.4781, 0.4157, 0.7804], ["Al", 0.7262, 0.3701, 0.334], ["O", 0.4427, 0.5296, 0.7616], ["O", 0.672, 0.7738, 0.3941], ["O", 0.6557, 0.9284, 0.5515], ["Al", 0.0204, 0.2967, 0.3609], ["Si", 0.1056, 0.4686, 0.2701], ["O", 0.3581, 0.3048, 0.8135], ["O", 0.6769, 0.6788, 0.3087], ["O", 0.9186, 0.8337, 0.4147], ["O", 0.5857, 0.1541, 0.4615], ["O", 0.163, 0.3988, 0.2351], ["O", 0.9686, 0.1305, 0.2471], ["Si", 0.0259, 0.1051, 0.71], ["O", 0.2089, 0.5476, 0.3135], ["Si", 0.58, 0.6761, 0.3514], ["O", 0.8662, 0.6237, 0.7771], ["Si", 0.2217, 0.6942, 0.4354], ["Al", 0.6419, 0.6762, 0.6583], ["O", 0.5964, 0.3953, 0.3425], ["O", 0.6103, 0.9896, 0.3856], ["O", 0.4249, 0.1865, 0.521], ["O", 0.1675, 0.0744, 0.8321], ["Al", 0.6942, 0.4856, 0.461], ["O", 0.3978, 0.3862, 0.5554], ["O", 0.4432, 0.3427, 0.6425], ["O", 0.7403, 0.0828, 0.2962], ["O", 0.4171, 0.9473, 0.815], ["O", 0.8, 0.723, 0.8512], ["O", 0.9375, 0.7448, 0.6944], ["O", 0.1434, 0.7471, 0.5587], ["Si", 0.9587, 0.2902, 0.5303], ["O", 0.7612, 0.3967, 0.2708], ["Si", 0.2457, 0.5534, 0.6297], ["O", 0.8126, 0.4653, 0.43], ["O", 0.842, 0.269, 0.6577], ["Si", 0.5421, 0.9614, 0.5703], ["Si", 0.3977, 0.9864, 0.8687], ["O", 0.8643, 0.0066, 0.8305], ["Si", 0.1373, 0.2537, 0.4639], ["O", 0.8847, 0.1377, 0.3722], ["Si", 0.7921, 0.9896, 0.5208], ["O", 0.8859, 0.6189, 0.5394], ["Si", 0.7702, 0.7861, 0.4381], ["Si", 0.4971, 0.395, 0.3823], ["Si", 0.7488, 0.6408, 0.8026], ["O", 0.0415, 0.5533, 0.2491], ["O", 0.1431, 0.2904, 0.4066], ["O", 0.1286, 0.29, 0.8263], ["O", 0.6472, 0.5429, 0.6874], ["O", 0.4595, 0.1466, 0.8764], ["Al", 0.552, 0.1008, 0.4024], ["O", 0.4796, 0.3264, 0.7361], ["Si", 0.014, 0.7653, 0.5548], ["O", 0.3073, 0.8081, 0.3338], ["O", 0.1254, 0.4413, 0.7546], ["Si", 0.9899, 0.3003, 0.6421], ["O", 0.2736, 0.6276, 0.5797], ["O", 0.0457, 0.4683, 0.8406], ["Si", 0.0491, 0.3623, 0.8029], ["O", 0.1306, 0.8645, 0.3605], ["O", 0.0449, 0.2254, 0.6745], ["Si", 0.8259, 0.4611, 0.5505], ["O", 0.2887, 0.2893, 0.4755], ["O", 0.2379, 0.6576, 0.4898], ["O", 0.5347, 0.6, 0.6103], ["O", 0.0347, 0.9963, 0.6762], ["Si", 0.0153, 0.9042, 0.3691], ["O", 0.9998, 0.8215, 0.6059], ["O", 0.8979, 0.2389, 0.7928], ["O", 0.4735, 0.7153, 0.3291], ["O", 0.106, 0.0629, 0.3787], ["O", 0.883, 0.0458, 0.7375], ["Si", 0.5095, 0.9189, 0.7778], ["Si", 0.9433, 0.6345, 0.7272], ["Si", 0.3231, 0.6777, 0.3433], ["Si", 0.7363, 0.0959, 0.3551], ["O", 0.6962, 0.8662, 0.9061], ["Si", 0.4213, 0.4449, 0.6087], ["O", 0.7984, 0.8577, 0.2398], ["Si", 0.8206, 0.7749, 0.2824], ["Al", 0.1422, 0.244, 0.2563], ["O", 0.8927, 0.5236, 0.3427], ["O", 0.0404, 0.8784, 0.5148], ["O", 0.2883, 0.6324, 0.3995], ["O", 0.2993, 0.6601, 0.6756], ["Si", 0.128, 0.9697, 0.8739], ["O", 0.4032, 0.0581, 0.3719], ["Si", 0.7881, 0.3755, 0.6605], ["O", 0.7226, 0.647, 0.4659], ["O", 0.8067, 0.2276, 0.2205], ["O", 0.682, 0.377, 0.5186], ["O", 0.0969, 0.6713, 0.7348], ["O", 0.5526, 0.7367, 0.6982], ["O", 0.0011, 0.2811, 0.5856], ["Si", 0.5525, 0.3814, 0.6849], ["O", 0.3508, 0.2676, 0.3698], ["Si", 0.5459, 0.69, 0.7556], ["Si", 0.2852, 0.9045, 0.3719], ["O", 0.699, 0.2225, 0.3625], ["O", 0.5936, 0.1215, 0.5576], ["H", 0.8678, 0.9522, 0.2379], ["H", 0.7626, 0.333, 0.2476], ["H", 0.862, 0.2685, 0.1924], ["H", 0.3405, 0.2349, 0.2427], ["H", 0.9746, 0.4318, 0.864], ["H", 0.6436, 0.7823, 0.9227], ["H", 0.448, 0.2003, 0.8522], ["H", 0.5342, 0.9145, 0.9005]]}, "structure_after_r2scan": {"lattice_angstrom": [[11.46, 0.0, 0.0], [-5.73, 9.924, 0.0], [0.0, 0.0, 27.794]], "sites_fractional": [["Mo", 0.17, 0.6925, 0.0623], ["Se", 0.838, 0.3606, 0.002], ["Se", 0.8395, 0.3625, 0.12], ["Mo", 0.3383, 0.0272, 0.0621], ["Se", 0.0052, 0.6942, 0.0017], ["Se", 0.004, 0.6942, 0.122], ["Mo", 0.1717, 0.1938, 0.0616], ["Se", 0.8382, 0.86, 0.0028], ["Se", 0.839, 0.8607, 0.1217], ["Mo", 0.3379, 0.527, 0.0619], ["Se", 0.0046, 0.193, 0.0016], ["Se", 0.0056, 0.1941, 0.1214], ["Mo", 0.5045, 0.8604, 0.0621], ["Se", 0.1719, 0.5277, 0.0018], ["Se", 0.1713, 0.5264, 0.1218], ["Mo", 0.5052, 0.3602, 0.0619], ["Se", 0.1728, 0.0277, 0.0017], ["Se", 0.1713, 0.0272, 0.1216], ["Mo", 0.6713, 0.6936, 0.0622], ["Se", 0.3387, 0.3607, 0.002], ["Se", 0.3381, 0.3602, 0.1216], ["Mo", 0.8381, 0.027, 0.062], ["Se", 0.5046, 0.6939, 0.0024], ["Se", 0.5045, 0.6935, 0.122], ["Mo", 0.6708, 0.1928, 0.0618], ["Se", 0.3361, 0.8586, 0.0031], ["Se", 0.3373, 0.8599, 0.122], ["Mo", 0.8382, 0.529, 0.0615], ["Se", 0.5048, 0.1932, 0.002], ["Se", 0.505, 0.1936, 0.1219], ["Mo", 0.0055, 0.8605, 0.0617], ["Se", 0.6709, 0.5275, 0.0019], ["Se", 0.6716, 0.5273, 0.1219], ["Mo", 0.0063, 0.3607, 0.0613], ["Se", 0.6716, 0.0269, 0.0024], ["Se", 0.6711, 0.0263, 0.1218], ["O", 0.9627, 0.3202, 0.298], ["O", 0.7905, 0.8165, 0.6452], ["O", 0.9901, 0.3973, 0.3946], ["Si", 0.8617, 0.1773, 0.2639], ["O", 0.0643, 0.6361, 0.4236], ["O", 0.0911, 0.4673, 0.6544], ["O", 0.4036, 0.8693, 0.5397], ["O", 0.7692, 0.8952, 0.4757], ["O", 0.9257, 0.8809, 0.3228], ["O", 0.4642, 0.92, 0.7251], ["Al", 0.1463, 0.5626, 0.7165], ["Si", 0.0461, 0.0175, 0.5245], ["O", 0.133, 0.2515, 0.3215], ["O", 0.8036, 0.438, 0.6075], ["Al", 0.4624, 0.824, 0.6783], ["O", 0.232, 0.1696, 0.2389], ["O", 0.6336, 0.2983, 0.675], ["O", 0.8815, 0.683, 0.2649], ["Si", 0.9391, 0.8448, 0.6546], ["O", 0.1849, 0.1266, 0.551], ["O", 0.0883, 0.3336, 0.4962], ["Si", 0.8272, 0.0673, 0.7881], ["O", 0.8784, 0.4859, 0.6998], ["O", 0.8383, 0.1455, 0.5128], ["O", 0.4853, 0.5269, 0.3767], ["O", 0.2919, 0.4428, 0.6325], ["Si", 0.3234, 0.2454, 0.5264], ["O", 0.14, 0.1577, 0.7521], ["Si", 0.193, 0.2095, 0.3667], ["O", 0.5359, 0.3747, 0.4367], ["Si", 0.1936, 0.2094, 0.806], ["O", 0.6126, 0.4838, 0.8067], ["O", 0.6671, 0.015, 0.7882], ["Si", 0.9411, 0.5034, 0.4], ["O", 0.0398, 0.088, 0.4743], ["O", 0.4831, 0.7608, 0.7863], ["Al", 0.8297, 0.874, 0.8715], ["Si", 0.2669, 0.7268, 0.5417], ["O", 0.9894, 0.9085, 0.9], ["O", 0.4806, 0.9536, 0.9083], ["Si", 0.5676, 0.1989, 0.514], ["O", 0.9224, 0.4052, 0.5309], ["O", 0.5064, 0.9114, 0.6256], ["O", 0.2424, 0.9268, 0.8844], ["O", 0.2921, 0.8476, 0.4278], ["O", 0.9133, 0.9907, 0.5544], ["O", 0.6921, 0.7189, 0.7669], ["Al", 0.911, 0.5577, 0.2791], ["Si", 0.4726, 0.4107, 0.7774], ["Al", 0.7223, 0.3651, 0.3344], ["O", 0.4379, 0.525, 0.7586], ["O", 0.6683, 0.7735, 0.3955], ["O", 0.6547, 0.9259, 0.5531], ["Al", 0.0126, 0.2863, 0.3606], ["Si", 0.1019, 0.4609, 0.2711], ["O", 0.3554, 0.3023, 0.8116], ["O", 0.6766, 0.6757, 0.3111], ["O", 0.9148, 0.8298, 0.4159], ["O", 0.5781, 0.1485, 0.4622], ["O", 0.1578, 0.3904, 0.2361], ["O", 0.9584, 0.1234, 0.2464], ["Si", 0.0221, 0.0995, 0.711], ["O", 0.2051, 0.5373, 0.3151], ["Si", 0.5781, 0.6735, 0.3529], ["O", 0.862, 0.6212, 0.7762], ["Si", 0.22, 0.6865, 0.4364], ["Al", 0.6421, 0.6748, 0.6571], ["O", 0.5952, 0.3934, 0.344], ["O", 0.6019, 0.9834, 0.3857], ["O", 0.4258, 0.1898, 0.5241], ["O", 0.1691, 0.0808, 0.8386], ["Al", 0.6909, 0.4812, 0.4611], ["O", 0.3847, 0.3868, 0.5539], ["O", 0.4497, 0.3416, 0.6376], ["O", 0.733, 0.0796, 0.2964], ["O", 0.415, 0.9402, 0.8162], ["O", 0.7888, 0.7145, 0.8509], ["O", 0.9372, 0.7409, 0.6934], ["O", 0.1432, 0.7443, 0.5585], ["Si", 0.9604, 0.2875, 0.5315], ["O", 0.7588, 0.3945, 0.2718], ["Si", 0.2478, 0.5537, 0.6318], ["O", 0.8105, 0.4599, 0.4319], ["O", 0.8434, 0.2668, 0.6576], ["Si", 0.5404, 0.9592, 0.5708], ["Si", 0.4071, 0.9962, 0.8687], ["O", 0.8731, 0.0012, 0.8291], ["Si", 0.1338, 0.2475, 0.4635], ["O", 0.8761, 0.1285, 0.3728], ["Si", 0.7908, 0.9859, 0.5224], ["O", 0.8858, 0.6161, 0.5396], ["Si", 0.7664, 0.7825, 0.4391], ["Si", 0.4941, 0.3918, 0.3832], ["Si", 0.7431, 0.6361, 0.8017], ["O", 0.0403, 0.5485, 0.2511], ["O", 0.1375, 0.2828, 0.4064], ["O", 0.1297, 0.2936, 0.8283], ["O", 0.6454, 0.5398, 0.6859], ["O", 0.468, 0.1571, 0.8703], ["Al", 0.5448, 0.0949, 0.4029], ["O", 0.4712, 0.3214, 0.7325], ["Si", 0.0139, 0.7627, 0.5548], ["O", 0.3005, 0.7983, 0.3351], ["O", 0.1223, 0.4385, 0.7553], ["Si", 0.9922, 0.2985, 0.6432], ["O", 0.273, 0.6255, 0.5815], ["O", 0.0355, 0.4642, 0.8395], ["Si", 0.0454, 0.3589, 0.8035], ["O", 0.1229, 0.8531, 0.3619], ["O", 0.0459, 0.2234, 0.6762], ["Si", 0.8258, 0.4582, 0.5507], ["O", 0.2846, 0.2797, 0.4743], ["O", 0.2381, 0.6514, 0.491], ["O", 0.5392, 0.6002, 0.6078], ["O", 0.0355, 0.9943, 0.6764], ["Si", 0.0123, 0.8994, 0.3704], ["O", 0.001, 0.8204, 0.6057], ["O", 0.898, 0.2308, 0.7921], ["O", 0.4699, 0.7091, 0.3296], ["O", 0.1088, 0.0572, 0.381], ["O", 0.8755, 0.037, 0.736], ["Si", 0.5085, 0.9147, 0.7791], ["Si", 0.9419, 0.6321, 0.7274], ["Si", 0.3189, 0.6691, 0.3441], ["Si", 0.7287, 0.0895, 0.3553], ["O", 0.6983, 0.8725, 0.9035], ["Si", 0.4228, 0.4463, 0.6072], ["O", 0.7929, 0.8506, 0.2413], ["Si", 0.8195, 0.7721, 0.2842], ["Al", 0.1329, 0.233, 0.2555], ["O", 0.8894, 0.517, 0.3443], ["O", 0.0388, 0.8749, 0.5145], ["O", 0.2873, 0.6253, 0.4006], ["O", 0.2986, 0.6617, 0.6773], ["Si", 0.1324, 0.9706, 0.8783], ["O", 0.3948, 0.0501, 0.3728], ["Si", 0.789, 0.3729, 0.6607], ["O", 0.718, 0.6422, 0.4663], ["O", 0.7989, 0.2254, 0.2209], ["O", 0.6816, 0.3737, 0.5192], ["O", 0.0957, 0.6705, 0.7357], ["O", 0.5512, 0.7341, 0.6967], ["O", 0.0064, 0.2803, 0.5866], ["Si", 0.5515, 0.3782, 0.6826], ["O", 0.348, 0.2677, 0.3689], ["Si", 0.5417, 0.6853, 0.754], ["Si", 0.2785, 0.8954, 0.3729], ["O", 0.6923, 0.217, 0.3634], ["O", 0.5919, 0.119, 0.5581], ["H", 0.8612, 0.9449, 0.2375], ["H", 0.7555, 0.3306, 0.2475], ["H", 0.8501, 0.2656, 0.1919], ["H", 0.3279, 0.2181, 0.2361], ["H", 0.9706, 0.4296, 0.8651], ["H", 0.6413, 0.7934, 0.9221], ["H", 0.4374, 0.2027, 0.849], ["H", 0.5536, 0.9363, 0.901]]}, "definitions": "The barrier for holes is the channel's valence edge less the insulator's, and that for electrons is the insulator's conduction edge less the channel's. By our own rule, the glass's valence edge passes over one filled level for every 20 anions, which in oxides usually puts it 0.2 to 0.7 eV under the highest, and with nitrogen can put it further. Its conduction edge passes over up to as many empty levels that are spread over fewer than ten atoms.", "run_times": ["r²SCAN and HSE06 on the channel in our DFT code, 2 runs (3 to 12 atoms): 10 to 58 s each on 16 vCPUs (AMD EPYC).", "melt, quench and vibrations of the glass with PET-MAD, 6 runs (116 atoms): 2,184 to 2,346 s each on 4 vCPUs (AMD EPYC).", "r²SCAN relaxation of the glass in our DFT code, 6 runs (116 atoms): 107 to 225 s each on 16 vCPUs (AMD EPYC, Intel Xeon).", "levels of the glass in our DFT code, once with HSE06 and twice with dielectric-dependent PBE0, 6 runs (116 atoms): 189 to 423 s each on 16 vCPUs (AMD EPYC).", "melt and quench of the film with PET-MAD, 16 runs (157 atoms): 2,177 to 3,056 s each on 4 vCPUs (AMD EPYC).", "relaxation of the sheet on the film with PET-MAD and D3, 16 runs (193 atoms): 630 to 1,792 s each on 4 vCPUs (AMD EPYC).", "r²SCAN+rVV10 relaxation of the stack in our DFT code, 16 runs (193 atoms): 75 to 249 s each on 16 vCPUs (AMD EPYC, Intel Xeon)."]}